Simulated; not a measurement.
{"material": "amorphous Si₀.₈Y₀.₂O₁.₃₈N₀.₃₅ on GaN", "family": "amorphous insulators on GaN and silicon carbide", "design": {"channel": "GaN", "host": "Si", "guest": "Y", "share": 0.2, "nitrogen": 0.2}, "what": "one periodic stack of amorphous Si₀.₈Y₀.₂O₁.₃₈N₀.₃₅ and GaN(0001), with two interfaces", "formula": "Ga120Y9H18N137O69Si36", "method": "Quenched from the melt with the learned potential PET-MAD, and partly relaxed in r²SCAN with the channel's inner planes held. The barriers use this stack's line-up, HSE06 edges for the channel, and dielectric-dependent PBE0 edges for the vibrating glass. The channel is two mirrored halves, whose backs are capped with hydrogen and face each other across a gap.", "check_against_measurements": {"summary": "Barriers for holes were compared with 18 photoemission values from three groups, mostly of simple oxides on GaN. A change of insulator within one group's values was 0.63 eV off, against 1.03 eV for predicting no change, but among the metal oxides alone it was hardly better than predicting no change. Barriers for electrons failed the same check (1.6 eV off, no better than no change), and oxynitrides, the interface's own dipole and the other properties are unchecked.", "properties": {"barrier for holes": {"bar": "missed, with an error in a change of 0.63 eV, where 0.5 was allowed and predicting no change gives 1.03", "least_change_taken_as_resolved": "0.65 eV"}}, "failed": {"barrier for electrons": "an error in a change of 1.63 eV, against a bar of 0.50 and 1.60 for predicting no change"}}, "known_limit": "Against 12 measured cases on GaN and SiC, ten of this method's conduction edges were within about 0.8 eV, as often high as low. MgO's was about 3 eV too low, and that of an oxide of Al and Ti 1.5 eV too high. So a change in the barrier for electrons between insulators was no better than predicting none.", "caveats": ["By our own rule, a cell is partly crystallised if its cations' strongest Bragg peak is over half a perfect crystal's. Glassy ones have 0.15 to 0.4 of it, and some lie between.", "The hybrid's gaps of these glasses can miss those of real films by about 2 eV either way. Silica's is 9.9 eV against a measured 8.9 (Afanas'ev and Stesmans, 2000), and MgO's barriers on GaN are 2.3 eV for holes and 0.1 for electrons, against a measured 1.2 and 2.8 (Supardan and colleagues, 2019)."], "against_photoemission": "This very pair wasn't compared. In the check's SiO₂ on GaN, the barrier for holes is within 0.1 eV of the median of 2 series of measurements (whose values span 1.2 eV). Nitrogen moves the valence edge, and this design may miss by another amount.", "quench_ps": 13.8, "partly_crystallised": false, "strongest_bragg_peak_of_the_cations": 0.162, "barriers_ev": {"electrons": 3.526, "holes": 0.098}, "r2scan_gap_at_one_k_point_ev": 0.363, "largest_force_left_ev_angstrom": 0.019, "structure_from_learned_potential": {"lattice_angstrom": [[9.567, 5.524, 0.0], [-9.567, 5.524, 0.0], [0.0, 0.0, 47.764]], "sites_fractional": [["Ga", 0.9963, 0.5071, 0.5851], ["Ga", 0.1671, 0.8401, 0.5865], ["Ga", 0.0045, 0.0075, 0.5824], ["Ga", 0.1694, 0.3378, 0.5905], ["Ga", 0.3387, 0.6727, 0.5859], ["Ga", 0.3449, 0.1739, 0.587], ["Ga", 0.4963, 0.5008, 0.5838], ["Ga", 0.669, 0.8392, 0.5866], ["Ga", 0.5009, 0.9976, 0.5937], ["Ga", 0.6717, 0.3463, 0.5886], ["Ga", 0.8338, 0.6766, 0.5857], ["Ga", 0.8343, 0.1688, 0.5877], ["N", 0.1691, 0.6721, 0.5748], ["N", 0.34, 0.0046, 0.5758], ["N", 0.1777, 0.1763, 0.5745], ["N", 0.3279, 0.5024, 0.5732], ["N", 0.5016, 0.8404, 0.5738], ["N", 0.505, 0.3354, 0.5723], ["N", 0.664, 0.6698, 0.5735], ["N", 0.8346, 0.0033, 0.5725], ["N", 0.6651, 0.1707, 0.5775], ["N", 0.8339, 0.5091, 0.5727], ["N", 0.0028, 0.8394, 0.5715], ["N", 0.0004, 0.3394, 0.5746], ["Ga", 0.1672, 0.6674, 0.533], ["Ga", 0.3356, 0.0009, 0.534], ["Ga", 0.1697, 0.1696, 0.533], ["Ga", 0.3313, 0.4996, 0.5327], ["Ga", 0.5003, 0.8353, 0.5332], ["Ga", 0.501, 0.3329, 0.5323], ["Ga", 0.6666, 0.6675, 0.5326], ["Ga", 0.8326, 0.0002, 0.5322], ["Ga", 0.6654, 0.1665, 0.5348], ["Ga", 0.8327, 0.5005, 0.5324], ["Ga", 0.0004, 0.8335, 0.5317], ["Ga", 0.0002, 0.3336, 0.5335], ["N", 0.0, 0.5, 0.5197], ["N", 0.1667, 0.8333, 0.5197], ["N", 0.0, 0.0, 0.5197], ["N", 0.1667, 0.3333, 0.5197], ["N", 0.3333, 0.6667, 0.5197], ["N", 0.3333, 0.1667, 0.5197], ["N", 0.5, 0.5, 0.5197], ["N", 0.6667, 0.8333, 0.5197], ["N", 0.5, 0.0, 0.5197], ["N", 0.6667, 0.3333, 0.5197], ["N", 0.8333, 0.6667, 0.5197], ["N", 0.8333, 0.1667, 0.5197], ["Ga", 0.0, 0.5, 0.4787], ["Ga", 0.1667, 0.8333, 0.4787], ["Ga", 0.0, 0.0, 0.4787], ["Ga", 0.1667, 0.3333, 0.4787], ["Ga", 0.3333, 0.6667, 0.4787], ["Ga", 0.3333, 0.1667, 0.4787], ["Ga", 0.5, 0.5, 0.4787], ["Ga", 0.6667, 0.8333, 0.4787], ["Ga", 0.5, 0.0, 0.4787], ["Ga", 0.6667, 0.3333, 0.4787], ["Ga", 0.8333, 0.6667, 0.4787], ["Ga", 0.8333, 0.1667, 0.4787], ["N", 0.1667, 0.6667, 0.4653], ["N", 0.3333, 1.0, 0.4653], ["N", 0.1667, 0.1667, 0.4653], ["N", 0.3333, 0.5, 0.4653], ["N", 0.5, 0.8333, 0.4653], ["N", 0.5, 0.3333, 0.4653], ["N", 0.6667, 0.6667, 0.4653], ["N", 0.8333, 1.0, 0.4653], ["N", 0.6667, 0.1667, 0.4653], ["N", 0.8333, 0.5, 0.4653], ["N", 0.0, 0.8333, 0.4653], ["N", 1.0, 0.3333, 0.4653], ["Ga", 0.1667, 0.6667, 0.4243], ["Ga", 0.3333, 1.0, 0.4243], ["Ga", 0.1667, 0.1667, 0.4243], ["Ga", 0.3333, 0.5, 0.4243], ["Ga", 0.5, 0.8333, 0.4243], ["Ga", 0.5, 0.3333, 0.4243], ["Ga", 0.6667, 0.6667, 0.4243], ["Ga", 0.8333, 1.0, 0.4243], ["Ga", 0.6667, 0.1667, 0.4243], ["Ga", 0.8333, 0.5, 0.4243], ["Ga", 0.0, 0.8333, 0.4243], ["Ga", 1.0, 0.3333, 0.4243], ["N", 0.0, 0.5, 0.4109], ["N", 0.1667, 0.8333, 0.4109], ["N", 0.0, 0.0, 0.4109], ["N", 0.1667, 0.3333, 0.4109], ["N", 0.3333, 0.6667, 0.4109], ["N", 0.3333, 0.1667, 0.4109], ["N", 0.5, 0.5, 0.4109], ["N", 0.6667, 0.8333, 0.4109], ["N", 0.5, 0.0, 0.4109], ["N", 0.6667, 0.3333, 0.4109], ["N", 0.8333, 0.6667, 0.4109], ["N", 0.8333, 0.1667, 0.4109], ["Ga", 0.0, 0.5, 0.3699], ["Ga", 0.1667, 0.8333, 0.3699], ["Ga", 0.0, 0.0, 0.3699], ["Ga", 0.1667, 0.3333, 0.3699], ["Ga", 0.3333, 0.6667, 0.3699], ["Ga", 0.3333, 0.1667, 0.3699], ["Ga", 0.5, 0.5, 0.3699], ["Ga", 0.6667, 0.8333, 0.3699], ["Ga", 0.5, 0.0, 0.3699], ["Ga", 0.6667, 0.3333, 0.3699], ["Ga", 0.8333, 0.6667, 0.3699], ["Ga", 0.8333, 0.1667, 0.3699], ["N", 0.1667, 0.6667, 0.3565], ["N", 0.3333, 1.0, 0.3565], ["N", 0.1667, 0.1667, 0.3565], ["N", 0.3333, 0.5, 0.3565], ["N", 0.5, 0.8333, 0.3565], ["N", 0.5, 0.3333, 0.3565], ["N", 0.6667, 0.6667, 0.3565], ["N", 0.8333, 1.0, 0.3565], ["N", 0.6667, 0.1667, 0.3565], ["N", 0.8333, 0.5, 0.3565], ["N", 0.0, 0.8333, 0.3565], ["N", 1.0, 0.3333, 0.3565], ["H", 0.3333, 1.0, 0.3352], ["H", 0.1667, 0.1667, 0.3352], ["H", 0.3333, 0.5, 0.3352], ["H", 0.5, 0.8333, 0.3352], ["H", 0.6667, 0.6667, 0.3352], ["H", 0.6667, 0.1667, 0.3352], ["H", 0.8333, 0.5, 0.3352], ["H", 0.0, 0.8333, 0.3352], ["H", 1.0, 0.3333, 0.3352], ["Ga", 0.9975, 0.4975, 0.0009], ["Ga", 0.1658, 0.8325, 0.0016], ["Ga", 0.0054, 0.0018, 0.9984], ["Ga", 0.1677, 0.3289, 0.0016], ["Ga", 0.3376, 0.6724, 0.0009], ["Ga", 0.3336, 0.17, 0.0029], ["Ga", 0.5006, 0.4961, 0.9964], ["Ga", 0.6642, 0.8239, 0.9976], ["Ga", 0.4959, 0.0036, 0.9968], ["Ga", 0.6686, 0.3347, 0.0016], ["Ga", 0.8331, 0.6608, 0.0015], ["Ga", 0.8296, 0.1621, 0.0071], ["N", 0.1638, 0.6635, 0.0131], ["N", 0.3312, 0.9999, 0.014], ["N", 0.1613, 0.1647, 0.0155], ["N", 0.3321, 0.4994, 0.0116], ["N", 0.5062, 0.841, 0.0126], ["N", 0.5035, 0.3357, 0.0145], ["N", 0.665, 0.6604, 0.0132], ["N", 0.8334, 0.9953, 0.0113], ["N", 0.6634, 0.1626, 0.0137], ["N", 0.8361, 0.4959, 0.0158], ["N", 0.9988, 0.8338, 0.0131], ["N", 0.0001, 0.3313, 0.013], ["Ga", 0.1664, 0.6664, 0.0546], ["Ga", 0.3338, 0.0002, 0.0547], ["Ga", 0.1656, 0.1659, 0.0555], ["Ga", 0.3347, 0.5004, 0.0539], ["Ga", 0.5022, 0.8359, 0.0536], ["Ga", 0.501, 0.3351, 0.0547], ["Ga", 0.6657, 0.665, 0.0539], ["Ga", 0.8332, 0.9966, 0.0543], ["Ga", 0.6637, 0.1658, 0.0551], ["Ga", 0.8335, 0.4995, 0.0555], ["Ga", 0.9998, 0.8336, 0.0543], ["Ga", 0.0015, 0.3347, 0.0554], ["N", 0.0, 0.5, 0.0678], ["N", 0.1667, 0.8333, 0.0678], ["N", 0.0, 0.0, 0.0678], ["N", 0.1667, 0.3333, 0.0678], ["N", 0.3333, 0.6667, 0.0678], ["N", 0.3333, 0.1667, 0.0678], ["N", 0.5, 0.5, 0.0678], ["N", 0.6667, 0.8333, 0.0678], ["N", 0.5, 0.0, 0.0678], ["N", 0.6667, 0.3333, 0.0678], ["N", 0.8333, 0.6667, 0.0678], ["N", 0.8333, 0.1667, 0.0678], ["Ga", 0.0, 0.5, 0.1088], ["Ga", 0.1667, 0.8333, 0.1088], ["Ga", 0.0, 0.0, 0.1088], ["Ga", 0.1667, 0.3333, 0.1088], ["Ga", 0.3333, 0.6667, 0.1088], ["Ga", 0.3333, 0.1667, 0.1088], ["Ga", 0.5, 0.5, 0.1088], ["Ga", 0.6667, 0.8333, 0.1088], ["Ga", 0.5, 0.0, 0.1088], ["Ga", 0.6667, 0.3333, 0.1088], ["Ga", 0.8333, 0.6667, 0.1088], ["Ga", 0.8333, 0.1667, 0.1088], ["N", 0.1667, 0.6667, 0.1222], ["N", 0.3333, 1.0, 0.1222], ["N", 0.1667, 0.1667, 0.1222], ["N", 0.3333, 0.5, 0.1222], ["N", 0.5, 0.8333, 0.1222], ["N", 0.5, 0.3333, 0.1222], ["N", 0.6667, 0.6667, 0.1222], ["N", 0.8333, 1.0, 0.1222], ["N", 0.6667, 0.1667, 0.1222], ["N", 0.8333, 0.5, 0.1222], ["N", 0.0, 0.8333, 0.1222], ["N", 1.0, 0.3333, 0.1222], ["Ga", 0.1667, 0.6667, 0.1631], ["Ga", 0.3333, 1.0, 0.1631], ["Ga", 0.1667, 0.1667, 0.1631], ["Ga", 0.3333, 0.5, 0.1631], ["Ga", 0.5, 0.8333, 0.1631], ["Ga", 0.5, 0.3333, 0.1631], ["Ga", 0.6667, 0.6667, 0.1631], ["Ga", 0.8333, 1.0, 0.1631], ["Ga", 0.6667, 0.1667, 0.1631], ["Ga", 0.8333, 0.5, 0.1631], ["Ga", 0.0, 0.8333, 0.1631], ["Ga", 1.0, 0.3333, 0.1631], ["N", 0.0, 0.5, 0.1765], ["N", 0.1667, 0.8333, 0.1765], ["N", 0.0, 0.0, 0.1765], ["N", 0.1667, 0.3333, 0.1765], ["N", 0.3333, 0.6667, 0.1765], ["N", 0.3333, 0.1667, 0.1765], ["N", 0.5, 0.5, 0.1765], ["N", 0.6667, 0.8333, 0.1765], ["N", 0.5, 0.0, 0.1765], ["N", 0.6667, 0.3333, 0.1765], ["N", 0.8333, 0.6667, 0.1765], ["N", 0.8333, 0.1667, 0.1765], ["Ga", 0.0, 0.5, 0.2175], ["Ga", 0.1667, 0.8333, 0.2175], ["Ga", 0.0, 0.0, 0.2175], ["Ga", 0.1667, 0.3333, 0.2175], ["Ga", 0.3333, 0.6667, 0.2175], ["Ga", 0.3333, 0.1667, 0.2175], ["Ga", 0.5, 0.5, 0.2175], ["Ga", 0.6667, 0.8333, 0.2175], ["Ga", 0.5, 0.0, 0.2175], ["Ga", 0.6667, 0.3333, 0.2175], ["Ga", 0.8333, 0.6667, 0.2175], ["Ga", 0.8333, 0.1667, 0.2175], ["N", 0.1667, 0.6667, 0.2309], ["N", 0.3333, 1.0, 0.2309], ["N", 0.1667, 0.1667, 0.2309], ["N", 0.3333, 0.5, 0.2309], ["N", 0.5, 0.8333, 0.2309], ["N", 0.5, 0.3333, 0.2309], ["N", 0.6667, 0.6667, 0.2309], ["N", 0.8333, 1.0, 0.2309], ["N", 0.6667, 0.1667, 0.2309], ["N", 0.8333, 0.5, 0.2309], ["N", 0.0, 0.8333, 0.2309], ["N", 1.0, 0.3333, 0.2309], ["H", 0.3333, 1.0, 0.2523], ["H", 0.1667, 0.1667, 0.2523], ["H", 0.3333, 0.5, 0.2523], ["H", 0.5, 0.8333, 0.2523], ["H", 0.6667, 0.6667, 0.2523], ["H", 0.6667, 0.1667, 0.2523], ["H", 0.8333, 0.5, 0.2523], ["H", 0.0, 0.8333, 0.2523], ["H", 1.0, 0.3333, 0.2523], ["Si", 0.345, 0.6971, 0.933], ["O", 0.9885, 0.8724, 0.6671], ["Si", 0.5833, 0.2135, 0.9412], ["O", 0.8036, 0.9066, 0.8675], ["Si", 0.9906, 0.7253, 0.7545], ["O", 0.2551, 0.2729, 0.9225], ["O", 0.294, 0.7279, 0.8642], ["O", 0.845, 0.3651, 0.662], ["N", 0.0927, 0.7082, 0.8257], ["O", 0.2051, 0.589, 0.6866], ["O", 0.0919, 0.3347, 0.7046], ["Si", 0.9202, 0.6042, 0.8324], ["O", 0.4326, 0.1991, 0.6305], ["Si", 0.0054, 0.864, 0.6341], ["N", 0.3879, 0.0141, 0.8728], ["O", 0.9696, 0.1029, 0.6691], ["O", 0.6884, 0.7711, 0.7991], ["Y", 0.8548, 0.705, 0.8889], ["Si", 0.9688, 0.1933, 0.8868], ["O", 0.316, 0.2465, 0.9704], ["O", 0.9746, 0.4605, 0.9579], ["Si", 0.4651, 0.1183, 0.8451], ["O", 0.8332, 0.6917, 0.8314], ["N", 0.0537, 0.1677, 0.8584], ["Si", 0.0625, 0.4134, 0.9361], ["N", 0.6299, 0.2585, 0.8468], ["Si", 0.3856, 0.2411, 0.8039], ["O", 0.836, 0.5029, 0.9163], ["O", 0.8874, 0.5497, 0.8644], ["O", 0.3025, 0.0257, 0.6712], ["N", 0.6848, 0.422, 0.6263], ["O", 0.9955, 0.1126, 0.9132], ["O", 0.9848, 0.8065, 0.9225], ["N", 0.8167, 0.1547, 0.8715], ["O", 0.5577, 0.9009, 0.8797], ["O", 0.753, 0.8905, 0.7508], ["N", 0.54, 0.7328, 0.6706], ["O", 0.3766, 0.5018, 0.7046], ["O", 0.4946, 0.6766, 0.7605], ["Si", 0.517, 0.5797, 0.6842], ["O", 0.2926, 0.095, 0.7838], ["N", 0.1478, 0.8706, 0.7544], ["O", 0.4405, 0.4365, 0.6189], ["O", 0.1025, 0.4721, 0.8428], ["Si", 0.5891, 0.6587, 0.9381], ["O", 0.5742, 0.9262, 0.7807], ["N", 0.3435, 0.8339, 0.9169], ["O", 0.3357, 0.3505, 0.7969], ["O", 0.4724, 0.6828, 0.9219], ["Si", 0.1031, 0.1741, 0.9395], ["O", 0.0316, 0.0292, 0.766], ["O", 0.5105, 0.44, 0.6683], ["O", 0.6791, 0.647, 0.9137], ["Si", 0.5007, 0.8038, 0.6414], ["O", 0.7137, 0.3993, 0.7049], ["O", 0.8321, 0.4665, 0.8121], ["N", 0.6947, 0.3441, 0.9632], ["O", 0.9369, 0.9522, 0.7136], ["Si", 0.6879, 0.3127, 0.8132], ["O", 0.2374, 0.1327, 0.7298], ["O", 0.9359, 0.3929, 0.7365], ["Y", 0.9701, 0.2782, 0.8227], ["O", 0.8958, 0.6548, 0.7261], ["Si", 0.9357, 0.266, 0.7194], ["Si", 0.9123, 0.0037, 0.7434], ["Si", 0.2276, 0.4965, 0.7091], ["Si", 0.5199, 0.3782, 0.6377], ["O", 0.6624, 0.1883, 0.9166], ["O", 0.245, 0.014, 0.9242], ["O", 0.8485, 0.1369, 0.6246], ["Si", 0.8318, 0.4899, 0.9492], ["Y", 0.7941, 0.8753, 0.677], ["N", 0.4717, 0.0593, 0.9596], ["Si", 0.6221, 0.0366, 0.8067], ["Y", 0.7776, 0.3328, 0.8842], ["O", 0.6452, 0.8443, 0.6244], ["O", 0.0786, 0.4063, 0.7848], ["O", 0.94, 0.9505, 0.8187], ["O", 0.9211, 0.1532, 0.7416], ["O", 0.8914, 0.7411, 0.7783], ["O", 0.791, 0.1972, 0.7017], ["N", 0.7464, 0.2036, 0.8016], ["Si", 0.181, 0.0377, 0.7571], ["Si", 0.056, 0.4838, 0.7587], ["O", 0.1845, 0.8605, 0.9619], ["N", 0.1302, 0.316, 0.6296], ["Si", 0.8373, 0.489, 0.6442], ["Si", 0.3327, 0.9443, 0.94], ["Si", 0.9926, 0.1572, 0.6372], ["O", 0.141, 0.8609, 0.6237], ["O", 0.4672, 0.0163, 0.8173], ["Si", 0.9632, 0.9887, 0.8524], ["O", 0.3531, 0.6753, 0.626], ["N", 0.4755, 0.9556, 0.6349], ["Si", 0.439, 0.0717, 0.653], ["O", 0.2056, 0.546, 0.9281], ["O", 0.5758, 0.1749, 0.6726], ["Y", 0.3249, 0.5256, 0.784], ["O", 0.8747, 0.6308, 0.9662], ["O", 0.6751, 0.9702, 0.8306], ["N", 0.0566, 0.0296, 0.9597], ["N", 0.4934, 0.501, 0.9563], ["Si", 0.0938, 0.9186, 0.9421], ["O", 0.3481, 0.7342, 0.9655], ["O", 0.5542, 0.3057, 0.7959], ["O", 0.6763, 0.6341, 0.6999], ["Si", 0.3958, 0.872, 0.8818], ["Si", 0.1939, 0.6397, 0.8375], ["Y", 0.1513, 0.5157, 0.6458], ["Si", 0.6238, 0.8128, 0.7723], ["Si", 0.706, 0.983, 0.864], ["O", 0.858, 0.7396, 0.6223], ["Si", 0.4005, 0.3363, 0.9432], ["O", 0.0433, 0.9204, 0.8683], ["O", 0.4864, 0.2749, 0.9266], ["O", 0.2097, 0.5353, 0.742], ["Y", 0.2427, 0.1063, 0.8791], ["Y", 0.2556, 0.8521, 0.7946], ["O", 0.0838, 0.298, 0.9566], ["Si", 0.7851, 0.5689, 0.7012], ["O", 0.6694, 0.7861, 0.9608], ["O", 0.0151, 0.0186, 0.6224], ["O", 0.9792, 0.5385, 0.6248], ["O", 0.8533, 0.5957, 0.6697], ["Si", 0.8407, 0.792, 0.8056], ["O", 0.9943, 0.3375, 0.9062], ["O", 0.0386, 0.6151, 0.7667], ["N", 0.3533, 0.1774, 0.8371], ["Si", 0.7246, 0.2807, 0.6857], ["O", 0.3015, 0.6788, 0.81], ["Y", 0.1491, 0.0681, 0.6896]]}, "structure_after_r2scan": {"lattice_angstrom": [[9.567, 5.524, 0.0], [-9.567, 5.524, 0.0], [0.0, 0.0, 47.764]], "sites_fractional": [["Ga", 0.9961, 0.5052, 0.5855], ["Ga", 0.1666, 0.8383, 0.5869], ["Ga", 0.0039, 0.0048, 0.5828], ["Ga", 0.1683, 0.3344, 0.5907], ["Ga", 0.3386, 0.6707, 0.5864], ["Ga", 0.3452, 0.1721, 0.5876], ["Ga", 0.4961, 0.4985, 0.5842], ["Ga", 0.6686, 0.8372, 0.5866], ["Ga", 0.5005, 0.9947, 0.5937], ["Ga", 0.6718, 0.344, 0.5887], ["Ga", 0.8334, 0.674, 0.5859], ["Ga", 0.8344, 0.1668, 0.5878], ["N", 0.1691, 0.6707, 0.5749], ["N", 0.3397, 0.0027, 0.5759], ["N", 0.1771, 0.1734, 0.5746], ["N", 0.328, 0.5004, 0.5735], ["N", 0.5011, 0.8382, 0.5737], ["N", 0.505, 0.3335, 0.5724], ["N", 0.6639, 0.6677, 0.5735], ["N", 0.8346, 0.0015, 0.5724], ["N", 0.6651, 0.1684, 0.5774], ["N", 0.834, 0.5073, 0.5727], ["N", 0.0024, 0.8374, 0.5715], ["N", 0.0002, 0.3378, 0.5745], ["Ga", 0.1672, 0.6673, 0.5333], ["Ga", 0.3355, 0.0009, 0.5342], ["Ga", 0.1698, 0.1693, 0.5333], ["Ga", 0.3313, 0.4995, 0.533], ["Ga", 0.5001, 0.8351, 0.5333], ["Ga", 0.5009, 0.3326, 0.5324], ["Ga", 0.6666, 0.6672, 0.5328], ["Ga", 0.8327, 0.0001, 0.5323], ["Ga", 0.6654, 0.1662, 0.535], ["Ga", 0.8327, 0.5004, 0.5325], ["Ga", 0.0003, 0.8333, 0.5319], ["Ga", 0.0002, 0.3335, 0.5337], ["N", 0.0, 0.5, 0.5197], ["N", 0.1667, 0.8333, 0.5197], ["N", 0.0, 0.0, 0.5197], ["N", 0.1667, 0.3333, 0.5197], ["N", 0.3333, 0.6667, 0.5197], ["N", 0.3333, 0.1667, 0.5197], ["N", 0.5, 0.5, 0.5197], ["N", 0.6667, 0.8333, 0.5197], ["N", 0.5, 0.0, 0.5197], ["N", 0.6667, 0.3333, 0.5197], ["N", 0.8333, 0.6667, 0.5197], ["N", 0.8333, 0.1667, 0.5197], ["Ga", 0.0, 0.5, 0.4787], ["Ga", 0.1667, 0.8333, 0.4787], ["Ga", 0.0, 0.0, 0.4787], ["Ga", 0.1667, 0.3333, 0.4787], ["Ga", 0.3333, 0.6667, 0.4787], ["Ga", 0.3333, 0.1667, 0.4787], ["Ga", 0.5, 0.5, 0.4787], ["Ga", 0.6667, 0.8333, 0.4787], ["Ga", 0.5, 0.0, 0.4787], ["Ga", 0.6667, 0.3333, 0.4787], ["Ga", 0.8333, 0.6667, 0.4787], ["Ga", 0.8333, 0.1667, 0.4787], ["N", 0.1667, 0.6667, 0.4653], ["N", 0.3333, 1.0, 0.4653], ["N", 0.1667, 0.1667, 0.4653], ["N", 0.3333, 0.5, 0.4653], ["N", 0.5, 0.8333, 0.4653], ["N", 0.5, 0.3333, 0.4653], ["N", 0.6667, 0.6667, 0.4653], ["N", 0.8333, 1.0, 0.4653], ["N", 0.6667, 0.1667, 0.4653], ["N", 0.8333, 0.5, 0.4653], ["N", 0.0, 0.8333, 0.4653], ["N", 1.0, 0.3333, 0.4653], ["Ga", 0.1667, 0.6667, 0.4243], ["Ga", 0.3333, 1.0, 0.4243], ["Ga", 0.1667, 0.1667, 0.4243], ["Ga", 0.3333, 0.5, 0.4243], ["Ga", 0.5, 0.8333, 0.4243], ["Ga", 0.5, 0.3333, 0.4243], ["Ga", 0.6667, 0.6667, 0.4243], ["Ga", 0.8333, 1.0, 0.4243], ["Ga", 0.6667, 0.1667, 0.4243], ["Ga", 0.8333, 0.5, 0.4243], ["Ga", 0.0, 0.8333, 0.4243], ["Ga", 1.0, 0.3333, 0.4243], ["N", 0.0, 0.5, 0.4109], ["N", 0.1667, 0.8333, 0.4109], ["N", 0.0, 0.0, 0.4109], ["N", 0.1667, 0.3333, 0.4109], ["N", 0.3333, 0.6667, 0.4109], ["N", 0.3333, 0.1667, 0.4109], ["N", 0.5, 0.5, 0.4109], ["N", 0.6667, 0.8333, 0.4109], ["N", 0.5, 0.0, 0.4109], ["N", 0.6667, 0.3333, 0.4109], ["N", 0.8333, 0.6667, 0.4109], ["N", 0.8333, 0.1667, 0.4109], ["Ga", 0.0, 0.5, 0.3699], ["Ga", 0.1667, 0.8333, 0.3699], ["Ga", 0.0, 0.0, 0.3699], ["Ga", 0.1667, 0.3333, 0.3699], ["Ga", 0.3333, 0.6667, 0.3699], ["Ga", 0.3333, 0.1667, 0.3699], ["Ga", 0.5, 0.5, 0.3699], ["Ga", 0.6667, 0.8333, 0.3699], ["Ga", 0.5, 0.0, 0.3699], ["Ga", 0.6667, 0.3333, 0.3699], ["Ga", 0.8333, 0.6667, 0.3699], ["Ga", 0.8333, 0.1667, 0.3699], ["N", 0.1667, 0.6667, 0.3565], ["N", 0.3333, 1.0, 0.3565], ["N", 0.1667, 0.1667, 0.3565], ["N", 0.3333, 0.5, 0.3565], ["N", 0.5, 0.8333, 0.3565], ["N", 0.5, 0.3333, 0.3565], ["N", 0.6667, 0.6667, 0.3565], ["N", 0.8333, 1.0, 0.3565], ["N", 0.6667, 0.1667, 0.3565], ["N", 0.8333, 0.5, 0.3565], ["N", 0.0, 0.8333, 0.3565], ["N", 1.0, 0.3333, 0.3565], ["H", 0.3333, 1.0, 0.3352], ["H", 0.1667, 0.1667, 0.3352], ["H", 0.3333, 0.5, 0.3352], ["H", 0.5, 0.8333, 0.3352], ["H", 0.6667, 0.6667, 0.3352], ["H", 0.6667, 0.1667, 0.3352], ["H", 0.8333, 0.5, 0.3352], ["H", 0.0, 0.8333, 0.3352], ["H", 1.0, 0.3333, 0.3352], ["Ga", 0.9963, 0.4961, 0.0004], ["Ga", 0.165, 0.8307, 0.0012], ["Ga", 0.0049, 0.9996, 0.9982], ["Ga", 0.1678, 0.3265, 0.0004], ["Ga", 0.3364, 0.6701, 0.0009], ["Ga", 0.3321, 0.1682, 0.0025], ["Ga", 0.4999, 0.4947, 0.9962], ["Ga", 0.6629, 0.8223, 0.9972], ["Ga", 0.4943, 0.0017, 0.9967], ["Ga", 0.6673, 0.3329, 0.0017], ["Ga", 0.8322, 0.6584, 0.0012], ["Ga", 0.8298, 0.1621, 0.0061], ["N", 0.1629, 0.6622, 0.0131], ["N", 0.3297, 0.9983, 0.014], ["N", 0.1602, 0.163, 0.0156], ["N", 0.3315, 0.4978, 0.0117], ["N", 0.5053, 0.8392, 0.0127], ["N", 0.502, 0.334, 0.0145], ["N", 0.6648, 0.6593, 0.0131], ["N", 0.8325, 0.9943, 0.0112], ["N", 0.6627, 0.1605, 0.0138], ["N", 0.8353, 0.4939, 0.0159], ["N", 0.9981, 0.8315, 0.013], ["N", 0.0005, 0.3306, 0.0129], ["Ga", 0.166, 0.6662, 0.0543], ["Ga", 0.3335, 0.0, 0.0544], ["Ga", 0.1655, 0.166, 0.0552], ["Ga", 0.3342, 0.4998, 0.0535], ["Ga", 0.5021, 0.8358, 0.0534], ["Ga", 0.5006, 0.3349, 0.0545], ["Ga", 0.6657, 0.6648, 0.0536], ["Ga", 0.8331, 0.9966, 0.0539], ["Ga", 0.6638, 0.1654, 0.0548], ["Ga", 0.8336, 0.4995, 0.0554], ["Ga", 0.9997, 0.8334, 0.054], ["Ga", 0.0016, 0.3347, 0.0548], ["N", 0.0, 0.5, 0.0678], ["N", 0.1667, 0.8333, 0.0678], ["N", 0.0, 0.0, 0.0678], ["N", 0.1667, 0.3333, 0.0678], ["N", 0.3333, 0.6667, 0.0678], ["N", 0.3333, 0.1667, 0.0678], ["N", 0.5, 0.5, 0.0678], ["N", 0.6667, 0.8333, 0.0678], ["N", 0.5, 0.0, 0.0678], ["N", 0.6667, 0.3333, 0.0678], ["N", 0.8333, 0.6667, 0.0678], ["N", 0.8333, 0.1667, 0.0678], ["Ga", 0.0, 0.5, 0.1088], ["Ga", 0.1667, 0.8333, 0.1088], ["Ga", 0.0, 0.0, 0.1088], ["Ga", 0.1667, 0.3333, 0.1088], ["Ga", 0.3333, 0.6667, 0.1088], ["Ga", 0.3333, 0.1667, 0.1088], ["Ga", 0.5, 0.5, 0.1088], ["Ga", 0.6667, 0.8333, 0.1088], ["Ga", 0.5, 0.0, 0.1088], ["Ga", 0.6667, 0.3333, 0.1088], ["Ga", 0.8333, 0.6667, 0.1088], ["Ga", 0.8333, 0.1667, 0.1088], ["N", 0.1667, 0.6667, 0.1222], ["N", 0.3333, 1.0, 0.1222], ["N", 0.1667, 0.1667, 0.1222], ["N", 0.3333, 0.5, 0.1222], ["N", 0.5, 0.8333, 0.1222], ["N", 0.5, 0.3333, 0.1222], ["N", 0.6667, 0.6667, 0.1222], ["N", 0.8333, 1.0, 0.1222], ["N", 0.6667, 0.1667, 0.1222], ["N", 0.8333, 0.5, 0.1222], ["N", 0.0, 0.8333, 0.1222], ["N", 1.0, 0.3333, 0.1222], ["Ga", 0.1667, 0.6667, 0.1631], ["Ga", 0.3333, 1.0, 0.1631], ["Ga", 0.1667, 0.1667, 0.1631], ["Ga", 0.3333, 0.5, 0.1631], ["Ga", 0.5, 0.8333, 0.1631], ["Ga", 0.5, 0.3333, 0.1631], ["Ga", 0.6667, 0.6667, 0.1631], ["Ga", 0.8333, 1.0, 0.1631], ["Ga", 0.6667, 0.1667, 0.1631], ["Ga", 0.8333, 0.5, 0.1631], ["Ga", 0.0, 0.8333, 0.1631], ["Ga", 1.0, 0.3333, 0.1631], ["N", 0.0, 0.5, 0.1765], ["N", 0.1667, 0.8333, 0.1765], ["N", 0.0, 0.0, 0.1765], ["N", 0.1667, 0.3333, 0.1765], ["N", 0.3333, 0.6667, 0.1765], ["N", 0.3333, 0.1667, 0.1765], ["N", 0.5, 0.5, 0.1765], ["N", 0.6667, 0.8333, 0.1765], ["N", 0.5, 0.0, 0.1765], ["N", 0.6667, 0.3333, 0.1765], ["N", 0.8333, 0.6667, 0.1765], ["N", 0.8333, 0.1667, 0.1765], ["Ga", 0.0, 0.5, 0.2175], ["Ga", 0.1667, 0.8333, 0.2175], ["Ga", 0.0, 0.0, 0.2175], ["Ga", 0.1667, 0.3333, 0.2175], ["Ga", 0.3333, 0.6667, 0.2175], ["Ga", 0.3333, 0.1667, 0.2175], ["Ga", 0.5, 0.5, 0.2175], ["Ga", 0.6667, 0.8333, 0.2175], ["Ga", 0.5, 0.0, 0.2175], ["Ga", 0.6667, 0.3333, 0.2175], ["Ga", 0.8333, 0.6667, 0.2175], ["Ga", 0.8333, 0.1667, 0.2175], ["N", 0.1667, 0.6667, 0.2309], ["N", 0.3333, 1.0, 0.2309], ["N", 0.1667, 0.1667, 0.2309], ["N", 0.3333, 0.5, 0.2309], ["N", 0.5, 0.8333, 0.2309], ["N", 0.5, 0.3333, 0.2309], ["N", 0.6667, 0.6667, 0.2309], ["N", 0.8333, 1.0, 0.2309], ["N", 0.6667, 0.1667, 0.2309], ["N", 0.8333, 0.5, 0.2309], ["N", 0.0, 0.8333, 0.2309], ["N", 1.0, 0.3333, 0.2309], ["H", 0.3333, 1.0, 0.2523], ["H", 0.1667, 0.1667, 0.2523], ["H", 0.3333, 0.5, 0.2523], ["H", 0.5, 0.8333, 0.2523], ["H", 0.6667, 0.6667, 0.2523], ["H", 0.6667, 0.1667, 0.2523], ["H", 0.8333, 0.5, 0.2523], ["H", 0.0, 0.8333, 0.2523], ["H", 1.0, 0.3333, 0.2523], ["Si", 0.3427, 0.6928, 0.9331], ["O", 0.9863, 0.868, 0.6675], ["Si", 0.5814, 0.21, 0.9416], ["O", 0.8009, 0.8976, 0.8681], ["Si", 0.9914, 0.7181, 0.7553], ["O", 0.2545, 0.2719, 0.9227], ["O", 0.2942, 0.7204, 0.865], ["O", 0.8466, 0.3604, 0.662], ["N", 0.0934, 0.7003, 0.8263], ["O", 0.202, 0.5767, 0.6874], ["O", 0.0943, 0.3237, 0.7064], ["Si", 0.9222, 0.593, 0.833], ["O", 0.4345, 0.1954, 0.6306], ["Si", 0.0027, 0.859, 0.6346], ["N", 0.3871, 0.0081, 0.873], ["O", 0.9671, 0.0976, 0.6693], ["O", 0.6813, 0.7523, 0.8], ["Y", 0.8538, 0.6961, 0.8885], ["Si", 0.9667, 0.1842, 0.8868], ["O", 0.3131, 0.2489, 0.9708], ["O", 0.9724, 0.4546, 0.958], ["Si", 0.4656, 0.1119, 0.8452], ["O", 0.8291, 0.6748, 0.8316], ["N", 0.0503, 0.1565, 0.8588], ["Si", 0.0601, 0.4074, 0.9359], ["N", 0.6297, 0.2504, 0.8473], ["Si", 0.3888, 0.2334, 0.8036], ["O", 0.8324, 0.496, 0.9165], ["O", 0.8902, 0.5409, 0.8652], ["O", 0.3047, 0.0229, 0.6713], ["N", 0.6862, 0.4181, 0.6264], ["O", 0.9945, 0.1071, 0.9138], ["O", 0.9806, 0.8002, 0.9228], ["N", 0.8133, 0.1452, 0.8725], ["O", 0.5561, 0.8933, 0.8806], ["O", 0.7564, 0.8795, 0.7525], ["N", 0.542, 0.7279, 0.6708], ["O", 0.378, 0.4955, 0.7049], ["O", 0.4944, 0.6655, 0.7601], ["Si", 0.5184, 0.5746, 0.6847], ["O", 0.3, 0.0902, 0.7829], ["N", 0.1472, 0.8639, 0.7552], ["O", 0.4422, 0.4326, 0.6192], ["O", 0.105, 0.4648, 0.8434], ["Si", 0.5889, 0.6569, 0.9378], ["O", 0.5733, 0.9129, 0.7815], ["N", 0.3401, 0.8285, 0.9171], ["O", 0.34, 0.3434, 0.796], ["O", 0.4694, 0.6773, 0.922], ["Si", 0.1037, 0.1706, 0.9396], ["O", 0.0371, 0.0278, 0.7669], ["O", 0.5112, 0.4349, 0.6685], ["O", 0.679, 0.6442, 0.9137], ["Si", 0.5013, 0.7985, 0.6417], ["O", 0.715, 0.3931, 0.705], ["O", 0.8394, 0.4522, 0.8134], ["N", 0.6936, 0.3406, 0.9636], ["O", 0.9392, 0.9494, 0.7148], ["Si", 0.6893, 0.3012, 0.8138], ["O", 0.2375, 0.1249, 0.7296], ["O", 0.9383, 0.3869, 0.737], ["Y", 0.9661, 0.2733, 0.8225], ["O", 0.8974, 0.6486, 0.7265], ["Si", 0.9365, 0.258, 0.7206], ["Si", 0.9137, 0.9971, 0.7451], ["Si", 0.2281, 0.4874, 0.7102], ["Si", 0.5219, 0.3744, 0.638], ["O", 0.661, 0.1821, 0.9177], ["O", 0.2417, 0.0093, 0.9239], ["O", 0.8479, 0.1335, 0.6245], ["Si", 0.8307, 0.4851, 0.9492], ["Y", 0.7948, 0.8727, 0.6793], ["N", 0.4665, 0.0565, 0.9599], ["Si", 0.6217, 0.0258, 0.8071], ["Y", 0.7719, 0.3222, 0.8841], ["O", 0.6432, 0.8389, 0.624], ["O", 0.0807, 0.3989, 0.7851], ["O", 0.9323, 0.9356, 0.819], ["O", 0.9141, 0.1427, 0.743], ["O", 0.8895, 0.7311, 0.7787], ["O", 0.7952, 0.1926, 0.7017], ["N", 0.7451, 0.1917, 0.8015], ["Si", 0.184, 0.0317, 0.7573], ["Si", 0.0583, 0.4779, 0.7594], ["O", 0.182, 0.8556, 0.9617], ["N", 0.1292, 0.3103, 0.6297], ["Si", 0.8381, 0.4846, 0.6446], ["Si", 0.3299, 0.9405, 0.9396], ["Si", 0.9908, 0.152, 0.6375], ["O", 0.1398, 0.8591, 0.6239], ["O", 0.4679, 0.0075, 0.8177], ["Si", 0.9582, 0.9783, 0.8524], ["O", 0.3524, 0.6705, 0.6263], ["N", 0.4759, 0.9516, 0.6346], ["Si", 0.441, 0.0679, 0.6533], ["O", 0.2037, 0.5408, 0.9289], ["O", 0.5796, 0.1698, 0.6724], ["Y", 0.3278, 0.5188, 0.7853], ["O", 0.8764, 0.6261, 0.9666], ["O", 0.6723, 0.9586, 0.8313], ["N", 0.0582, 0.0266, 0.9599], ["N", 0.4944, 0.4998, 0.9564], ["Si", 0.0911, 0.9137, 0.9417], ["O", 0.3474, 0.731, 0.9657], ["O", 0.5584, 0.2998, 0.7965], ["O", 0.6774, 0.6278, 0.7002], ["Si", 0.3951, 0.8663, 0.882], ["Si", 0.1948, 0.6325, 0.8381], ["Y", 0.1501, 0.5094, 0.6467], ["Si", 0.6223, 0.7997, 0.773], ["Si", 0.7034, 0.9743, 0.8646], ["O", 0.8579, 0.7327, 0.6225], ["Si", 0.3993, 0.335, 0.9431], ["O", 0.0395, 0.9095, 0.8678], ["O", 0.4841, 0.2709, 0.9273], ["O", 0.2118, 0.5297, 0.7426], ["Y", 0.2395, 0.0977, 0.8772], ["Y", 0.2569, 0.8465, 0.7955], ["O", 0.0821, 0.2933, 0.957], ["Si", 0.7868, 0.5629, 0.7018], ["O", 0.6685, 0.7844, 0.9606], ["O", 0.0116, 0.0128, 0.6226], ["O", 0.9794, 0.5347, 0.6249], ["O", 0.8552, 0.5907, 0.6702], ["Si", 0.8352, 0.7764, 0.8063], ["O", 0.9939, 0.3303, 0.9064], ["O", 0.0403, 0.6084, 0.7672], ["N", 0.3499, 0.1647, 0.8362], ["Si", 0.7278, 0.2754, 0.6861], ["O", 0.3026, 0.6724, 0.8107], ["Y", 0.1503, 0.0636, 0.6901]]}, "definitions": "The barrier for holes is the channel's valence edge less the insulator's, and that for electrons is the insulator's conduction edge less the channel's. By our own rule, the glass's valence edge passes over one filled level for every 20 anions, which in oxides usually puts it 0.2 to 0.7 eV under the highest, and with nitrogen can put it further. Its conduction edge passes over up to as many empty levels that are spread over fewer than ten atoms.", "run_times": ["r²SCAN and HSE06 on the channel's crystal (4 atoms): 11 s on 16 vCPUs (Intel Xeon).", "melt, quench and vibrations of the glass with PET-MAD, 6 runs (109 atoms): 800 to 2,280 s each on 4 vCPUs (AMD EPYC, Intel Xeon).", "r²SCAN relaxation of the glass in the DFT code, 6 runs (109 atoms): 178 to 402 s each on 16 vCPUs (AMD EPYC).", "levels of the glass in the DFT code, once with HSE06 and twice with dielectric-dependent PBE0, 6 runs (109 atoms): 219 to 388 s each on 16 vCPUs (AMD EPYC, Intel Xeon).", "melt and quench of the insulator on the channel with PET-MAD, 10 runs (299 atoms): 759 to 1,941 s each on 16 vCPUs (AMD EPYC, Intel Xeon).", "r²SCAN relaxation of the stack in the DFT code, 10 runs (389 atoms): 534 to 835 s each on 16 vCPUs (AMD EPYC)."]}